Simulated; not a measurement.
{"formula": "Nb2Co2InBi", "space_group": "I-42d", "property": "band gap under pressure", "method": {"name": "r²SCAN, from cells of slightly less and more volume with the shape and atoms relaxed, at 0 K", "program": "dft", "known_error": "In our tests of r²SCAN on nine mostly stiff crystals without moments, the gap's dE/d ln V was on average 1.0 eV from the measured one and its dE/dP 7 meV per GPa, though a soft crystal's error per GPa can be many times that."}, "notes": ["The slopes leave out spin–orbit coupling, which can change them.", "The remaining notes are on the crystal's structure and ground state.", "r²SCAN puts the magnetic metals Cr, Fe and Co too low in energy beside many of their compounds, so one that has been made can seem unstable, most of all where that element is among its competing phases.", "In an intermetallic compound, boride, carbide or silicide of a transition metal, the gap in r²SCAN can be too wide as well as too narrow."], "caution": "Some of these results are doubtful; see the notes after them.", "values": {"gap_slope_with_pressure_meV_per_GPa": 3.1, "gap_slope_with_log_volume_eV": -0.49, "least_direct_gap_slope_with_log_volume_eV": -0.48, "hydrostatic_bulk_modulus_GPa": 156}, "structure": {"cell": {"a": 5.987, "c": 11.994}, "sites": [["Nb", "8c", 0, 0, 0.2446], ["Co", "8d", 0.2515, 0.25, 0.125], ["In", "4a", 0, 0, 0], ["Bi", "4b", 0, 0, 0.5]], "relaxed_in": "r²SCAN", "starting_structure": "a calculated one from the Open Quantum Materials Database"}, "ground_state": {"method": "r²SCAN", "program": "dft", "energy_above_hull_meV_per_atom": 58, "band_gap_eV": 0.92, "band_gap_with_spin_orbit_eV": 0.85, "magnetic_order": "none"}, "notes_on_the_results": {"notes": ["With 2% less and more volume (steps of 0.02 in ln V), and the shape and atoms relaxed, the pressure changes by +3.27 and −2.98 GPa, which is a bulk modulus of 156 GPa. Each 1% of volume changes a by 0.33% and c by 0.34%.", "The r²SCAN gap changes by +10 meV when squeezed and by −10 meV when stretched, so dE/d ln V is −0.49 eV and dE/dP is 3.1 meV per GPa.", "The gap stays direct, so the least direct gap has nearly the same slope.", "A slope of under 1 eV in the volume is within the method's error, so even its sign is unsure."]}, "run_times": {"this_property": ["r²SCAN relaxation in a fixed cell, 5 runs (12 atoms, 200 k-points): from 13 s (1 step) to 18 s (4 steps) on 16 vCPUs (AMD EPYC), summing to 77 s.", "r²SCAN single point with band energies, 3 runs (12 atoms, bands at 37 k-points): from 15 s (147 k-points) to 15 s (5×5×5 k-mesh) on 4 vCPUs (AMD EPYC), summing to 45 s.", "Together these used 24 vCPU-minutes."]}}